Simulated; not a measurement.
{"molecule": "YCl3(PMe3)", "what": "How trichloro(trimethylphosphine)yttrium ionises, takes up an electron and breaks into ions, in the gas", "formula": "C3H9Cl3PY", "ligands": {"PMe3": "trimethylphosphine"}, "about": "Each species is calculated as one molecule in vacuum, in its lowest form found. Molecules are chosen to fill series, and some have never been made.", "series": ["The ions of MCl3(PMe3), in the gas", "The ions of YCl3L (L neutral), in the gas", "Ions by the loss of Cl from MCl3(PMe3), in the gas", "Ions by the loss of Cl from YCl3L (L neutral), in the gas", "Ions by the loss of PMe3 from MCl3(PMe3), in the gas", "Ions by the loss of L from YCl3L (L neutral), in the gas"], "method": {"program": "PySCF 2.15.1, with density fitting. Our own code converges most of its orbitals, by direct minimisation, moves the atoms, and does some of its sums in a faster order.", "structures": "Relaxed in ωB97X-D3(BJ) and def2-TZVP (def2-SVP on C and H past 12 atoms), with core potentials beyond Kr, and with diffuse s and p functions for an anion. Differences of its forces gave the harmonic vibrations. Hirshfeld's charges and spins rest on spherical, spin-restricted Hartree–Fock atoms in their ground configurations, with fractional fillings.", "search": "A neutral's shapes, conformers and spins were searched with the learned potential OrbMol-v2, and then with DFT. Each ion was relaxed in its likely spins, first in def2-SVP, from the neutral's structure, from forms that the potential proposed and, with up to 8 atoms, from stretched and bent ones. It's the lowest form that any start reached, even if its bonds changed. Other isomers weren't searched for, and may lie lower. For YCl2(PMe3)⁻, a low form with other bonds that the search had passed over was then tried in ωB97M-V. Whatever its spin, such a further form is given only if, with the shared terms, it's over 0.05 eV below the first in ωB97M-V, and below it in another functional too.", "energies": "Differences of single points on those structures, with all electrons and scalar relativity (X2C), in x2c-TZVPPall with diffuse s, p and d functions (on H, x2c-TZVPall with a diffuse s). Each electronic state is the lowest found in ωB97X-D3(BJ), and the other methods start from it. Open shells are unrestricted, and so is a singlet where that was found to lower it. The main method is ωB97M-V, whose VV10 term is added after convergence, and B2GP-PLYP is a double hybrid. Each species has the spin that is lowest in ωB97M-V, unless all three other functionals put another lower. PBE0, and r²SCAN more so, tend to spread a hole or an extra electron too widely, which makes such ions too stable. An anion counts only if it holds its electron, in ωB97M-V and at its own structure, since the energy of one that doesn't depends on the basis.", "shared_terms": "Every method's value includes the same spin–orbit shift, from two-component X2C with Boettger's screening, in a split-valence basis, with 30% exact and 70% non-collinear Slater exchange, whose spin part is scaled where a transition metal's spin would otherwise change. In tests that scaling itself lowered a state by up to 0.14 eV (2% of an ionisation energy), and which states had it isn't recorded. The shift can also miss much of a degenerate level's lowering, which matters most in small radicals of heavy metals. Adiabatic values and thresholds are for 0 K, with the same unscaled zero-point energies. Vertical ones have none. An affinity is positive where the anion lies below the neutral.", "neutrals_whose_search_was_refined_in_PBE0-D3(BJ)_in_dft": ["YCl3(PMe3)", "YCl3", "PMe3"]}, "checks_against_measurements": ["On 24 measured vertical ionisation energies of transition metals' compounds (d⁰ and d¹⁰ halides and oxides, metallocenes and two carbonyls), ωB97M-V is off by a mean of 0.22 eV (2.3%), which passes the limit of 5% that was set beforehand, as do its trends. It had no case like this one, so this counts as unchecked.", "On 23 measured adiabatic ionisation energies of transition metals' compounds (small oxides, carbonyls, Cp compounds and three monofluorides), ωB97M-V is off by a mean of 0.22 eV (2.9%), which passes the limit of 5% that was set beforehand, as do its trends. It had no case like this one, so this counts as unchecked.", "On 36 measured adiabatic electron affinities of transition metals' compounds (mostly oxides and carbonyls, with only two halides), ωB97M-V is off by a mean of 0.20 eV (9.8%), which passes the limit of 12% that was set beforehand, as do its trends. It had no case like this one, so this counts as unchecked.", "On 14 measured vertical detachment energies (two thirds of them of metal halides' closed-shell anions), ωB97M-V is off by a mean of 0.13 eV (2.7%), but that is too few to judge. It gave no value for 1 more. Its mean signed error is -2.0%, and its largest is 0.22 eV. Its differences between related molecules are 17% off, and 5 of the 5 that are clearly not zero have the right sign. The other methods' mean errors are PBE0-D3(BJ) 11.1% on 14, r²SCAN-D4 15.0% on 14, B2GP-PLYP-D3(BJ) 5.4% on 14, CCSD(T) 1.2% on 14.", "On 16 measured thresholds of dissociative ionisation (of halomethanes, three hydrides and three carbonyls), ωB97M-V is off by a mean of 0.25 eV (2.1%), which passes the limit of 3% that was set beforehand, as do its trends. It had no case like this one, so this counts as unchecked.", "Vertical affinities and the other thresholds have no check of their own."], "check_of_the_search": "120 of these molecules, of up to 25 atoms, were drawn at random and calculated again from other starts, with twice the search. Of 63 main-group ones, 59 kept their ionisation energies and adiabatic affinity within 0.05 eV (about 0.5% of an ionisation energy), and in 1 a value changed by over 0.2 eV or only one search found the ion. Of 57 with a transition metal, 54 kept their ionisation energies and adiabatic affinity within 0.05 eV (about 0.5% of an ionisation energy), and in none a value changed by over 0.2 eV or only one search found the ion.", "check_in_a_second_code": "Psi4 1.11 repeated ωB97M-V's single points for 56 small molecules drawn at random, from its own first guess and with no search for the electronic state. Of 99 adiabatic ionisation energies and affinities, 88 agree within 0.02 eV (about 0.2% of an ionisation energy, or 1% of an affinity), and 9 differ by over 0.1 eV. In 8 of those Psi4's total energies are the higher, as they would be if it stopped in a higher state. The median difference is 0.3 meV. ", "doubts": ["Some of these results are doubtful; see the notes after them."], "ionisation": {"vertical_ionisation_energy": {"eV": {"ωB97M-V": 10.11, "PBE0-D3(BJ)": 9.75, "r²SCAN-D4": 9.48, "B2GP-PLYP-D3(BJ)": 10.07}, "agreement": "They agree on its sign, and span 0.63 eV (6% of ωB97M-V's).", "of_which_eV": {"spin–orbit": 0.0}}, "adiabatic_ionisation_energy": {"eV": {"ωB97M-V": 8.65, "PBE0-D3(BJ)": 8.48, "r²SCAN-D4": 8.37, "B2GP-PLYP-D3(BJ)": 8.68}, "agreement": "They agree on its sign, and span 0.31 eV (4% of ωB97M-V's).", "of_which_eV": {"zero-point": -0.01, "spin–orbit": 0.0}}, "the_ion's_relaxation_from_the_neutral's_structure_in_ωB97M-V_eV": -1.44, "the_orbital_that_is_emptied_in_ωB97M-V": {"percent_on": {"P 3p": 46, "Cl 3p": 16, "C 2p": 10, "Y 4d": 9, "H 1s": 8, "P 3s": 5}, "rms_radius_Å": 2.2, "without_that_electron_it_is_a": "doublet"}}, "attachment": {"adiabatic_electron_affinity": {"eV": {"ωB97M-V": 0.56, "PBE0-D3(BJ)": 0.61, "r²SCAN-D4": 0.68, "B2GP-PLYP-D3(BJ)": 0.57}, "agreement": "They agree on its sign, and span 0.12 eV (21% of ωB97M-V's).", "of_which_eV": {"zero-point": 0.02, "spin–orbit": 0.0}}, "anion's_vertical_detachment_energy": {"eV": {"ωB97M-V": 1.07, "PBE0-D3(BJ)": 1.19, "r²SCAN-D4": 1.22, "B2GP-PLYP-D3(BJ)": 1.13}, "agreement": "They agree on its sign, and span 0.15 eV (14% of ωB97M-V's).", "of_which_eV": {"spin–orbit": 0.0}}, "the_extra_electron's_orbital_in_the_relaxed_anion_in_ωB97M-V": {"percent_on": {"Y 4d": 41, "Y 5s": 26, "beyond the free atoms' filled and partly filled shells": 21}, "rms_radius_Å": 2.3, "without_that_electron_it_is_a": "singlet"}, "notes": ["At the neutral's structure, YCl3(PMe3)⁻ isn't bound in these calculations, so no vertical affinity is given.", "With its dipole of 5.2 D in ωB97M-V, the neutral may hold an electron very weakly at its own structure, farther out than these bases reach."]}, "breaking": {"a_threshold_is": "The least energy that an electron has to bring, for two parts at rest in their lowest forms. An ion can appear later than that, since no barrier or rate of breaking is calculated, and attachment happens only at the molecule's resonances, which aren't calculated either. A negative threshold means that the step gives out energy. To break a bond into neutrals or an ion pair, an electron usually has to excite the molecule first, which can take several eV more than the energy given. Only the breaks that are listed were calculated, and another, such as one within a ligand or the loss of H2 or HX, may need less.", "breaks": [{"parts": [{"species": "YCl2(PMe3)", "name": "dichloro(trimethylphosphine)yttrium", "spins": {"YCl2(PMe3)": "doublet", "YCl2(PMe3)⁺": "singlet", "YCl2(PMe3)⁻": "singlet"}, "in_ωB97M-V_eV": {"adiabatic ionisation energy": 5.16, "adiabatic electron affinity, to YCl2(PMe3)⁻ (as loosely held pieces)": 0.8}, "notes": ["YCl2(PMe3)⁻ has 1 stretched or broken Y–P bond (5.15 Å). Without the long bond, its pieces are YCl2 (Hirshfeld charge -0.91) and C3H9P (Hirshfeld charge -0.09).", "In ωB97M-V a singlet form of YCl2(PMe3)⁻ with the neutral's bonds lies 0.13 eV higher at 0 K, and gives an affinity of 0.67 eV."]}, {"species": "Cl", "name": "chlorine atom", "spins": {"Cl": "doublet", "Cl⁺": "triplet", "Cl⁻": "singlet"}, "in_ωB97M-V_eV": {"adiabatic ionisation energy": 12.99, "adiabatic electron affinity": 3.59}}], "thresholds": [{"bond dissociation energy at 0 K": "YCl3(PMe3) → YCl2(PMe3) + Cl", "eV": {"ωB97M-V": 5.83, "PBE0-D3(BJ)": 5.72, "r²SCAN-D4": 5.75, "B2GP-PLYP-D3(BJ)": 5.81}, "agreement": "They agree on its sign, and span 0.11 eV (2% of ωB97M-V's).", "of_which_eV": {"zero-point": -0.04, "spin–orbit": -0.04}}, {"dissociative ionisation": "e⁻ + YCl3(PMe3) → YCl2(PMe3)⁺ + Cl + 2 e⁻", "eV": {"ωB97M-V": 11.0, "PBE0-D3(BJ)": 10.88, "r²SCAN-D4": 10.93, "B2GP-PLYP-D3(BJ)": 11.0}, "agreement": "They agree on its sign, and span 0.12 eV (1% of ωB97M-V's).", "of_which_eV": {"zero-point": -0.02, "spin–orbit": -0.04}, "dissociation_energy_of_YCl3(PMe3)⁺_into_these_in_ωB97M-V_eV": 2.34}, {"dissociative ionisation": "e⁻ + YCl3(PMe3) → YCl2(PMe3) + Cl⁺ + 2 e⁻", "eV": {"ωB97M-V": 18.82, "PBE0-D3(BJ)": 18.69, "r²SCAN-D4": 18.78, "B2GP-PLYP-D3(BJ)": 18.7}, "agreement": "They agree on its sign, and span 0.13 eV (1% of ωB97M-V's).", "of_which_eV": {"zero-point": -0.04, "spin–orbit": -0.01}, "dissociation_energy_of_YCl3(PMe3)⁺_into_these_in_ωB97M-V_eV": 10.16}, {"dissociative attachment": "e⁻ + YCl3(PMe3) → YCl2(PMe3)⁻ (as loosely held pieces) + Cl", "eV": {"ωB97M-V": 5.04, "PBE0-D3(BJ)": 5.18, "r²SCAN-D4": 5.37, "B2GP-PLYP-D3(BJ)": 5.15}, "agreement": "They agree on its sign, and span 0.33 eV (7% of ωB97M-V's).", "of_which_eV": {"zero-point": -0.07, "spin–orbit": -0.04}, "dissociation_energy_of_YCl3(PMe3)⁻_into_these_in_ωB97M-V_eV": 5.59}, {"dissociative attachment": "e⁻ + YCl3(PMe3) → YCl2(PMe3) + Cl⁻", "eV": {"ωB97M-V": 2.25, "PBE0-D3(BJ)": 2.2, "r²SCAN-D4": 2.18, "B2GP-PLYP-D3(BJ)": 2.31}, "agreement": "They agree on its sign, and span 0.13 eV (6% of ωB97M-V's).", "of_which_eV": {"zero-point": -0.04, "spin–orbit": 0.0}, "dissociation_energy_of_YCl3(PMe3)⁻_into_these_in_ωB97M-V_eV": 2.8}, {"ion pair": "e⁻ + YCl3(PMe3) → YCl2(PMe3)⁺ + Cl⁻ + e⁻", "eV": {"ωB97M-V": 7.41, "PBE0-D3(BJ)": 7.36, "r²SCAN-D4": 7.36, "B2GP-PLYP-D3(BJ)": 7.49}, "agreement": "They agree on its sign, and span 0.13 eV (2% of ωB97M-V's).", "of_which_eV": {"zero-point": -0.02, "spin–orbit": 0.0}}]}, {"parts": [{"species": "YCl3", "name": "yttrium trichloride", "spins": {"YCl3": "singlet", "YCl3⁺": "doublet", "YCl3⁻": "doublet"}, "in_ωB97M-V_eV": {"adiabatic ionisation energy": 10.6, "adiabatic electron affinity": 1.45}}, {"species": "PMe3", "name": "trimethylphosphine", "spins": {"PMe3": "singlet", "PMe3⁺": "doublet"}, "in_ωB97M-V_eV": {"adiabatic ionisation energy": 7.79}, "notes": ["No form of PMe3⁻ was found that holds its electron and lies less than 1 eV above PMe3, in ωB97X-D3(BJ) and without zero-point energy."]}], "thresholds": [{"bond dissociation energy at 0 K": "YCl3(PMe3) → YCl3 + PMe3", "eV": {"ωB97M-V": 1.44, "PBE0-D3(BJ)": 1.55, "r²SCAN-D4": 1.49, "B2GP-PLYP-D3(BJ)": 1.62}, "agreement": "They agree on its sign, and span 0.18 eV (13% of ωB97M-V's).", "of_which_eV": {"zero-point": -0.05, "spin–orbit": 0.0}}, {"dissociative ionisation": "e⁻ + YCl3(PMe3) → YCl3⁺ + PMe3 + 2 e⁻", "eV": {"ωB97M-V": 12.04, "PBE0-D3(BJ)": 11.95, "r²SCAN-D4": 11.81, "B2GP-PLYP-D3(BJ)": 12.22}, "agreement": "They agree on its sign, and span 0.41 eV (3% of ωB97M-V's).", "of_which_eV": {"zero-point": -0.04, "spin–orbit": 0.0}, "dissociation_energy_of_YCl3(PMe3)⁺_into_these_in_ωB97M-V_eV": 3.39}, {"dissociative ionisation": "e⁻ + YCl3(PMe3) → YCl3 + PMe3⁺ + 2 e⁻", "eV": {"ωB97M-V": 9.23, "PBE0-D3(BJ)": 9.13, "r²SCAN-D4": 9.0, "B2GP-PLYP-D3(BJ)": 9.3}, "agreement": "They agree on its sign, and span 0.30 eV (3% of ωB97M-V's).", "of_which_eV": {"zero-point": -0.06, "spin–orbit": 0.0}, "dissociation_energy_of_YCl3(PMe3)⁺_into_these_in_ωB97M-V_eV": 0.58}, {"dissociative attachment": "e⁻ + YCl3(PMe3) → YCl3⁻ + PMe3", "eV": {"ωB97M-V": -0.01, "PBE0-D3(BJ)": 0.01, "r²SCAN-D4": -0.1, "B2GP-PLYP-D3(BJ)": 0.1}, "agreement": "They disagree on its sign, and span 0.20 eV.", "of_which_eV": {"zero-point": -0.06, "spin–orbit": 0.0}, "dissociation_energy_of_YCl3(PMe3)⁻_into_these_in_ωB97M-V_eV": 0.55}, {"ion pair": "e⁻ + YCl3(PMe3) → YCl3⁻ + PMe3⁺ + e⁻", "eV": {"ωB97M-V": 7.78, "PBE0-D3(BJ)": 7.58, "r²SCAN-D4": 7.42, "B2GP-PLYP-D3(BJ)": 7.78}, "agreement": "They agree on its sign, and span 0.36 eV (5% of ωB97M-V's).", "of_which_eV": {"zero-point": -0.07, "spin–orbit": 0.0}}]}], "notes": ["In ωB97M-V the lowest dissociative ionisation here is e⁻ + YCl3(PMe3) → YCl3 + PMe3⁺ + 2 e⁻, at 9.23 eV. It's the lowest in the other methods too.", "In ωB97M-V the lowest dissociative attachment here is e⁻ + YCl3(PMe3) → YCl3⁻ + PMe3, at -0.01 eV. It's the lowest in the other methods too."]}, "structures": [{"species": "YCl3(PMe3)", "spin": "singlet", "in_ωB97X-D3(BJ)": {"parts": [{"part": "Y", "count": 1, "Hirshfeld_charge_e": 0.6}, {"part": "Cl", "count": 3, "distances_Å": {"Y–Cl": 2.465}, "Hirshfeld_charge_e": -0.32}, {"part": "PMe3", "count": 1, "distances_Å": {"Y–P": 2.775}, "Hirshfeld_charge_e": 0.37}], "angles_degrees": {"Cl–Y–Cl": [120], "Cl–Y–P": [91, 92, 93]}, "zero_point_energy_eV": 3.221, "atoms_Å": "Y 0.000 0.000 0.000; Cl 0.340 2.424 0.294; Cl -0.838 -0.880 -2.144; Cl 0.264 -1.506 1.932; C 3.826 0.142 0.547; P 2.650 -0.355 -0.743; C 3.132 0.599 -2.210; C 3.087 -2.073 -1.136; H 3.637 -0.453 1.453; H 3.664 1.202 0.790; H 4.867 -0.006 0.220; H 2.957 1.667 -2.015; H 2.502 0.295 -3.059; H 4.191 0.440 -2.462; H 4.146 -2.162 -1.419; H 2.454 -2.423 -1.965; H 2.886 -2.704 -0.258"}}, {"species": "YCl3(PMe3)⁺", "spin": "doublet", "⟨S²⟩_in_ωB97M-V": 0.75, "starts_relaxed": {"by the learned potential": 20, "by DFT": 2}, "in_ωB97X-D3(BJ)": {"parts": [{"part": "Y", "count": 1, "Hirshfeld_charge_e": 0.86, "Hirshfeld_spin": 0.05}, {"part": "Cl", "count": 3, "distances_Å": {"Y–Cl": 2.426}, "Hirshfeld_charge_e": -0.22, "Hirshfeld_spin": 0.06}, {"part": "PMe3", "count": 1, "distances_Å": {"Y–P": 3.232}, "Hirshfeld_charge_e": 0.82, "Hirshfeld_spin": 0.78}], "angles_degrees": {"Cl–Y–Cl": [108, 109], "Cl–Y–P": [69, 70]}, "zero_point_energy_eV": 3.212, "atoms_Å": "Y 0.000 0.000 0.000; Cl 1.181 2.119 0.044; Cl 0.153 -0.902 -2.248; Cl 1.109 -1.533 1.517; C 4.118 0.133 0.491; P 3.087 -0.396 -0.872; C 3.385 0.604 -2.325; C 3.338 -2.132 -1.225; H 3.896 -0.472 1.380; H 3.933 1.194 0.706; H 5.172 -0.009 0.196; H 3.197 1.660 -2.091; H 2.726 0.278 -3.140; H 4.440 0.470 -2.621; H 4.392 -2.271 -1.521; H 2.678 -2.443 -2.045; H 3.123 -2.727 -0.327"}}, {"species": "YCl3(PMe3)⁻", "spin": "doublet", "⟨S²⟩_in_ωB97M-V": 0.75, "starts_relaxed": {"by the learned potential": 20, "by DFT": 3}, "in_ωB97X-D3(BJ)": {"parts": [{"part": "Y", "count": 1, "Hirshfeld_charge_e": 0.19, "Hirshfeld_spin": 0.76}, {"part": "Cl", "count": 2, "distances_Å": {"Y–Cl": 2.552}, "Hirshfeld_charge_e": -0.37, "Hirshfeld_spin": 0.02}, {"part": "Cl", "count": 1, "distances_Å": {"Y–Cl": 2.532}, "Hirshfeld_charge_e": -0.42, "Hirshfeld_spin": 0.02}, {"part": "PMe3", "count": 1, "distances_Å": {"Y–P": 2.837}, "Hirshfeld_charge_e": -0.02, "Hirshfeld_spin": 0.19}], "angles_degrees": {"Cl–Y–Cl": [109, 110, 117], "Cl–Y–P": [78, 165]}, "zero_point_energy_eV": 3.202, "atoms_Å": "Y 0.000 0.000 0.000; Cl 0.708 2.445 0.177; Cl -0.467 -0.906 -2.340; Cl -2.024 -0.366 1.476; C 3.991 0.589 -0.154; P 2.593 -0.036 -1.150; C 2.696 1.042 -2.627; C 3.241 -1.610 -1.812; H 4.137 -0.069 0.715; H 3.726 1.591 0.216; H 4.922 0.642 -0.741; H 2.423 2.065 -2.327; H 1.957 0.691 -3.362; H 3.702 1.040 -3.077; H 4.202 -1.471 -2.335; H 2.495 -2.022 -2.508; H 3.369 -2.324 -0.985"}}], "notes_on_the_results": {"doubts": ["The methods disagree on the spin of YCl2(PMe3)⁻: the triplet is lower in PBE0-D3(BJ) and r²SCAN-D4, by up to 0.33 eV. The relaxed YCl2(PMe3)⁻ is taken as the singlet in every method.", "The methods disagree on the form of YCl2(PMe3)⁻: another is lower in PBE0-D3(BJ) and r²SCAN-D4, by up to 0.31 eV."]}, "run_times": ["ωB97X-D3(BJ) relaxations of a neutral species, with its vibrations, and its single points in four functionals and with spin–orbit coupling, and its ions at that structure, its Hartree–Fock orbitals and its dipole in small fields, in PySCF, 2 runs (16 to 17 atoms): 1,533 to 2,196 s each on 8 vCPUs (AMD EPYC).", "search over the ions' shapes, conformers and spins, with the learned potential OrbMol-v2, 4 runs (4 to 17 atoms): 22 to 72 s each on 4 vCPUs (AMD EPYC).", "ωB97X-D3(BJ) relaxations of a cation, with its vibrations, and its single points in four functionals and with spin–orbit coupling, in PySCF, 2 runs (16 to 17 atoms): 622 to 1,901 s each on 8 vCPUs (Intel Xeon).", "ωB97X-D3(BJ) relaxations of an anion, with its vibrations, and its single points in four functionals and with spin–orbit coupling, in PySCF, 3 runs (16 to 17 atoms): 864 to 4,272 s each on 8 vCPUs (AMD EPYC, Intel Xeon).", "search over shapes, conformers and spins, with the learned potential OrbMol-v2 (16 atoms): 52 s on 4 vCPUs (AMD EPYC).", "ωB97X-D3(BJ) relaxations of a neutral species, with its vibrations, and its single points in four functionals and with spin–orbit coupling, and its ions at that structure, its Hartree–Fock orbitals and its dipole in small fields, in PySCF, 3 runs (1 to 13 atoms): 20 to 371 s each on 4 vCPUs (AMD EPYC).", "ωB97X-D3(BJ) relaxations of a cation, with its vibrations, and its single points in four functionals and with spin–orbit coupling, in PySCF, 3 runs (1 to 13 atoms): 14 to 342 s each on 4 vCPUs (AMD EPYC).", "ωB97X-D3(BJ) relaxations of an anion, with its vibrations, and its single points in four functionals and with spin–orbit coupling, in PySCF, 2 runs (1 to 4 atoms): 13 to 439 s each on 4 vCPUs (AMD EPYC).", "ωB97X-D3(BJ) relaxations of an anion, in PySCF (13 atoms): 48 s on 4 vCPUs (AMD EPYC)."]}